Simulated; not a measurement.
{"formula": "Ba2ZrF8", "space_group": "Pnma", "property": "surface energy and band edges", "of": {"face": "(1 0 0)", "termination": "Ba, with 2 F at 0.37 Å beneath it as cut"}, "method": {"name": "r²SCAN on a slab, with HSE06 for the band edges that are marked so", "program": "dft", "known_error": "In our tests on ten faces, ionisation energies were on average 0.4 eV off in HSE06 and 0.8 in r²SCAN, and up to 1.1 and 1.7 too low (MgO), and seven faces' affinities 0.3 and 0.4 eV off on average, and up to 0.9 and 1.2; the surface energy is untested."}, "notes": ["The band edges are the crystal's own, and leave out the face's states in the gap.", "The cut breaks 20.9 Ba–F (2.72 to 2.95 Å) bonds per nm², for the two new faces together.", "The slab is bare and stoichiometric. A learned potential (PET-OMat) chose its cut and starting positions, from which r²SCAN relaxed it, with its middle held. A reconstruction may have been missed.", "The remaining notes are on the crystal's structure and ground state.", "The gap of a halide in r²SCAN is typically 25 to 35% too narrow, by our tests."], "caution": "Some of these results are doubtful; see the notes after them.", "structure": {"cell": {"a": 9.696, "b": 5.609, "c": 11.921}, "sites": [["Ba", "4c", 0.0547, 0.25, 0.1604], ["Ba", "4c", 0.1389, 0.25, 0.5585], ["Zr", "4c", 0.2574, 0.25, 0.8586], ["F", "4c", 0.3524, 0.25, 0.0254], ["F", "4c", 0.3649, 0.25, 0.692], ["F", "8d", 0.0923, 0.0115, 0.363], ["F", "8d", 0.1428, 0.0153, 0.9621], ["F", "8d", 0.1575, 0.0103, 0.7539]], "relaxed_in": "r²SCAN", "starting_structure": "a calculated one from the Materials Project", "slab": {"atoms": 132, "thickness_A": 29.1, "surface_cell": {"a": 5.61, "b": 11.92, "gamma": 90.0}}}, "values": {"surface_energy_J_per_m2": 0.42, "ionisation_energy_eV": 7.81, "electron_affinity_eV": 0.9, "ionisation_energy_hse06_eV": 8.9, "electron_affinity_hse06_eV": 0.43, "gap_at_face_eV": 6.7, "filled_surface_states_above_valence_top_eV": 0.21, "tensile_surface_stress_averaged_over_directions_N_per_m": 0.0, "outer_atoms_move_out_from_slab_middle_A": {"Ba": -0.71}}, "ground_state": {"method": "r²SCAN", "program": "dft", "energy_above_hull_meV_per_atom": 0, "magnetic_order": "none"}, "notes_on_the_results": {"notes": ["The gap is wider than any in our tests, so the band edges may be off by more than in those."]}, "run_times": {"this_property": ["The learned potential PET-OMat, first guess at the structure, which DFT may not use (44 atoms): 7 s on 4 vCPUs (AMD EPYC).", "The learned potential PET-OMat, screening and relaxations of candidate slabs, 5 runs: from 7 s (at most 128 atoms) to 12 min (at most 200 atoms, 9 faces) on 16 vCPUs, summing to 25 min.", "r²SCAN relaxation in a fixed cell, 8 runs (cell with vacuum): from 12 s (44 atoms, 6 k-points, 6 steps) to 3.1 min (176 atoms, 4 k-points, 4 steps) on 16 vCPUs, summing to 7.6 min.", "r²SCAN single point, 12 runs: from 12 s (44 atoms, 12 k-points, cell with vacuum) to 2.2 min (132 atoms, 6 k-points, cell with vacuum) on 16 vCPUs, summing to 9.4 min.", "r²SCAN single point, 3 runs (44 atoms): from 34 s to 39 s (both of those: 6 k-points, cell with vacuum) on 4 vCPUs (Intel Xeon), summing to 1.8 min.", "r²SCAN single point with band energies, 4 runs (cell with vacuum): from 71 s (88 atoms, 12 k-points, bands at 18 k-points) to 5.3 min (176 atoms, 6 k-points, bands at 12 k-points) on 16 vCPUs (Intel Xeon), summing to 13 min.", "r²SCAN single point with band energies, 2 runs (44 atoms, bands at 1 k-point): 35 s (8 k-points) and 43 s (18 k-points) on 4 vCPUs (Intel Xeon).", "HSE06 single point with band energies (44 atoms, 8 k-points, bands at 3 k-points): 30 s on 32 vCPUs (Intel Xeon).", "HSE06 single point, 4 runs (cell with vacuum): from 44 s (44 atoms, 6 k-points) to 3.4 min (88 atoms, 6 k-points) on 16 vCPUs, summing to 7.2 min.", "Together these used 17 vCPU-hours.", "These runs were for 4 cuts of its faces together."]}}